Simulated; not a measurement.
{"formula": "Ba2PCl", "space_group": "R-3m", "property": "phonon spectrum", "method": {"name": "harmonic phonons by finite displacements in r²SCAN+rVV10", "program": "The DFT code for the forces and phonopy 4.13 for the interpolation, with our own scripts for the force constants and sums", "known_error": "In our tests of r²SCAN on insulators without moments, the highest optical frequency at Γ, without any longitudinal shift, was typically 1.3% from the measured one (91 crystals) and the entropy at 298 K 1.2% (62), with nine in ten within about 6 and 4%, but one soft polar mode was 30% too low."}, "notes": ["The force constants are from frozen waves at 8 distinct wavevectors, on a superlattice that is at least 18 Å across.", "The LO–TO splitting is from Born charges and ε∞ found by perturbation theory with r²SCAN.", "The optical frequencies at Γ are without the shift of the longitudinal modes.", "The sums over the modes are given whether or not the crystal survives to each temperature, and leave out anharmonicity and thermal expansion.", "An instability between the calculated wavevectors could be missed, as could a weak one to a uniform strain.", "The Debye temperature is that of a Debye spectrum with the same mean frequency, and can lie far from the usual one, which rests on the sound waves.", "The dispersion's lines are in the reciprocal axes of the conventional cell, and run from Γ up to the wave that doubles the primitive cell. A point with * is interpolated, which is least sure for the lowest branches, and can make a real mode imaginary. At ζ = 0 the longitudinal modes have their shift for that direction.", "Wavevectors q are in the reciprocal axes of the conventional cell.", "The remaining notes are on the crystal's structure and ground state.", "The gap in r²SCAN+rVV10 is typically 20 to 30% too narrow, by our tests."], "structure": {"cell": {"a": 4.644, "c": 22.351}, "sites": [["Ba", "6c", 0, 0, 0.2579], ["P", "3a", 0, 0, 0], ["Cl", "3b", 0, 0, 0.5]], "relaxed_in": "r²SCAN+rVV10", "starting_structure": "a measured one from the Crystallography Open Database"}, "values": {"has_imaginary_modes": false, "highest_frequency_cm-1": 263, "optical_frequencies_at_gamma_cm-1": [76, 76, 101, 101, 121, 125, 181, 181, 226], "highest_longitudinal_frequency_at_gamma_cm-1": 263, "frequencies_at_zone_boundary_cm-1": {"q = (0, 0, 3/2)": [36, 36, 53, 69, 69, 99, 104, 104, 168, 181, 181, 256], "q = (0, 1/2, 1)": [53, 61, 72, 79, 98, 104, 112, 122, 126, 176, 185, 240], "q = (1/2, 0, 1/2)": [64, 72, 78, 86, 98, 104, 106, 120, 129, 175, 184, 240]}, "dispersion_cm-1": {"(ζ, 0, 0)": {"ζ = 0": [0, 0, 0, 76, 76, 101, 119, 121, 125, 181, 226, 263], "ζ = 3/8*": [57, 65, 74, 89, 93, 101, 104, 120, 128, 184, 185, 245], "ζ = 3/4": [34, 43, 66, 74, 94, 104, 109, 111, 127, 183, 217, 235], "ζ = 9/8*": [33, 38, 51, 70, 79, 102, 105, 107, 143, 182, 212, 248], "ζ = 3/2": [53, 61, 72, 79, 98, 104, 112, 122, 126, 176, 185, 240]}, "(ζ, ζ, 0)": {"ζ = 0": [0, 0, 0, 76, 76, 101, 119, 121, 125, 181, 226, 263], "ζ = 1/6*": [44, 56, 76, 84, 86, 100, 105, 122, 123, 184, 204, 248], "ζ = 1/4": [63, 74, 84, 85, 90, 104, 107, 119, 123, 176, 202, 234], "ζ = 1/3*": [69, 80, 80, 87, 99, 106, 110, 112, 122, 171, 218, 219], "ζ = 1/2": [53, 61, 72, 79, 98, 104, 112, 122, 126, 176, 185, 240]}, "(0, 0, ζ)": {"ζ = 0": [0, 0, 0, 76, 76, 101, 101, 125, 160, 181, 181, 256], "ζ = 3/8*": [12, 12, 18, 75, 75, 101, 101, 121, 162, 181, 181, 256], "ζ = 3/4*": [24, 24, 34, 73, 73, 102, 102, 112, 165, 181, 181, 256], "ζ = 9/8*": [32, 32, 47, 70, 70, 103, 103, 103, 167, 181, 181, 256], "ζ = 3/2": [36, 36, 53, 69, 69, 99, 104, 104, 168, 181, 181, 256]}}, "density_of_states": {"bin_width_cm-1": 20, "percent_of_modes": [0, 3, 8, 18, 13, 24, 9, 0, 3, 9, 4, 5, 3, 0]}, "mean_frequency_cm-1": 119, "mean_frequency_by_element_cm-1": {"Ba": 84, "P": 196, "Cl": 112}, "debye_temperature_of_the_mean_frequency_K": 228, "widest_gap_cm-1": 0, "zero_point_energy_meV_per_atom": 22.2, "vibrational_free_energy_meV_per_atom": {"50 K": 21, "100 K": 15, "200 K": -12, "298 K": -50, "600 K": -212, "1000 K": -486}, "vibrational_entropy_J_per_K_mol_atoms": {"50 K": 6.7, "100 K": 17.7, "200 K": 32.6, "298 K": 42.1, "600 K": 59.2, "1000 K": 71.9}, "isochoric_heat_capacity_J_per_K_mol_atoms": {"50 K": 11.7, "100 K": 19.3, "200 K": 23.2, "298 K": 24.1, "600 K": 24.7, "1000 K": 24.9}, "isochoric_specific_heat_at_298_K_J_per_g_K": 0.283, "mean_on_site_force_constant_N_per_m": {"Ba": 66, "P": 74, "Cl": 27}, "rms_displacement_along_one_axis_at_298_K_Å": {"Ba": 0.111, "P": 0.113, "Cl": 0.143}, "rms_displacement_along_one_axis_at_0_K_Å": {"Ba": 0.041, "P": 0.057, "Cl": 0.067}, "rms_displacement_by_axis_at_298_K_Å": {"Ba": {"c": 0.114, "perpendicular to c": 0.11}, "P": {"c": 0.128, "perpendicular to c": 0.105}, "Cl": {"c": 0.132, "perpendicular to c": 0.149}}}, "ground_state": {"method": "r²SCAN+rVV10", "program": "dft", "energy_above_hull_meV_per_atom": 0, "magnetic_order": "none"}, "notes_on_the_results": {"notes": ["The zone's boundary is listed only where a wave doubles the cell. The softest mode there has 92% of its kinetic energy on Ba, and moves the atoms mostly perpendicular to c. Ba moves furthest.", "The spectrum has no gap wider than 6 cm⁻¹."]}, "run_times": {"this_property": ["r²SCAN+rVV10 single point, 7 runs (4 atoms, 256 k-points): 8 to 25 s each on 4 vCPUs (AMD EPYC), summing to 2.1 min.", "r²SCAN+rVV10 single point, 27 runs: from 8 s (8 atoms, 128 k-points) to 40 s (16 atoms, 64 k-points) on 16 vCPUs (AMD EPYC), summing to 8.2 min.", "r²SCAN DFPT permittivity and Born charges with their ground state (4 atoms, 196 k-points, further k-points of its own for the field's response): 16 s on 4 vCPUs (AMD EPYC).", "phonopy, phonon spectrum and thermal properties from given force constants (4 atoms): 2 s on 4 vCPUs (AMD EPYC).", "phonopy, phonon density of states from given force constants (4 atoms): 2 s on 4 vCPUs (AMD EPYC).", "phonopy, phonon dispersion from given force constants (4 atoms): 2 s on 4 vCPUs (AMD EPYC).", "Together these used 2.4 vCPU-hours."]}}